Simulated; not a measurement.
{"formula": "RbBiCrCl6", "space_group": "C2", "property": "Bader charges", "method": {"name": "r²SCAN+U+rVV10 (U = 1 eV on Cr), with Bader's analysis of the density", "program": "our DFT code", "known_error": "In our tests on over 100 crystals, our DFT code's and VASP's mean charges of an element differed by 0.01 e in the median, and by about 0.3 e at most, in perchlorates, where our DFT code's match a calculation with all the electrons."}, "notes": ["A Bader charge is not an oxidation state: in a salt it's usually smaller, and in an alloy it also counts how the atoms share the space.", "Our own script averages the atoms' charges, and gives any maximum of the density on a bond between two like atoms of a non-metal or metalloid to those atoms.", "The values leave out spin–orbit coupling.", "The remaining notes are on the crystal's structure and ground state.", "In our tests on five chlorides and bromides, the gap in r²SCAN with a U was up to 1.5 eV too narrow.", "With spin–orbit coupling a gap in r²SCAN+U+rVV10 is usually too narrow, so it needn't be nearer the real one than the gap without.", "r²SCAN+U+rVV10 can choose the wrong magnetic order, or give one to a crystal that really has none."], "caution": "The crystal's structure or ground state is in some doubt; see the notes after the results.", "values": {"mean_charges_e": {"Rb": 0.89, "Bi": 1.76, "Cr": 1.4, "Cl": -0.67}, "mean_basin_volumes_Å3": {"Rb": 29.0, "Bi": 20.6, "Cr": 11.8, "Cl": 34.3}}, "structure": {"cell": {"a": 6.974, "b": 11.622, "c": 6.962, "beta": 92.7}, "sites": [["Rb", "2a", 0, 0, 0], ["Bi", "2b", 0, 0.3382, 0.5], ["Cr", "2b", 0, 0.6759, 0.5], ["Cl", "4c", 0.1258, 0.5294, 0.7141], ["Cl", "4c", 0.169, 0.8205, 0.6951], ["Cl", "4c", 0.1878, 0.1971, 0.738]], "relaxed_in": "r²SCAN+U+rVV10 (U = 1 eV on Cr)", "starting_structure": "a calculated one from the Alexandria database"}, "ground_state": {"method": "r²SCAN+U+rVV10", "program": "our DFT code", "energy_above_hull_meV_per_atom": 51, "magnetic_order": "ferromagnetic", "kind_of_order_is_decided_in_this_method": false}, "notes_on_the_results": {"notes": ["The basins leave out 5% of the cell, where the density is under 0.001 electrons per bohr³.", "The remaining notes are on the crystal's structure and ground state.", "The magnetic order is undecided, since the lowest states are too close to rank with confidence.", "The gap depends on the order: in r²SCAN+U+rVV10 and on the same k-points, another state, with opposed spins and no net moment, has a gap that is 0.11 eV wider."]}, "run_times": {"this_property": ["Our DFT code, r²SCAN+U+rVV10 single point with Bader charges (9 atoms, 180 k-points, spin-polarised): 49 s on 16 vCPUs (Intel Xeon)."]}}